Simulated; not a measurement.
{"step": "CH3C* → CH3* + C*", "face": "Cu(111)", "about": "Part of a network of reactions for the thermal atomic layer deposition of Cu on itself. The slab was cut from the crystal at rev-vdW-DF2's lattice (a = 3.608 Å), and is 6.2 Å thick, with its lowest 50% of atoms held. In rev-vdW-DF2's tests of this slab with Cl, CO and an adatom, a finer k-mesh than the energies' moved an energy of adsorption by up to 0.02 eV (1.4%), a wider cell (where the site was the same) by 0.03 eV (2.2%), and more held layers by 0.04 eV (3.0%), where the percentages are of those energies' mean size.", "method": "Plane-wave PAW DFT in our DFT code. rev-vdW-DF2 made the structures and vibrations, from starts that learned potentials proposed, and r²SCAN+rVV10, optB88-vdW and RPBE are single points on those structures. optB88-vdW is close kin to rev-vdW-DF2, so their agreement shows little, and RPBE has no dispersion, so it binds large fragments too weakly. A star marks what is adsorbed. Each fragment is alone in its cell on a clean face, where a film that grows is crowded and rough. Energies are electronic, with no zero-point energy unless they say so. The slab is Cu64, with its lowest 32 atoms held, in a cell of 0.90 nm² by 22.5 Å, with a dipole correction. Its k-mesh is 2×2 shifted for structures and 4×4 shifted for energies, which are extrapolated from a Gaussian smearing of 0.2 eV. Each energy had a search for lower electronic states. rev-vdW-DF2's also tested for a magnet, and the other methods have spin only where it found one. Wavenumbers are with the slab held still, so by the reduced mass the stretch of a bond to one of its atoms is too low, by up to about half where that atom is much the lighter. Reactants and products are each at their lowest found, and apart, from runs that aren't among those timed here. Atoms count as bonded within 1.22 times the sum of their covalent radii plus 0.1 Å, and hollows of different stacking aren't told apart.", "search": "The learned potential PET-MAD began 18 scans and 40 guesses with the bonds half made, and refined the lowest, which it also tried at 24 other places. Another learned potential climbed from 32 copies of the lowest tops. DFT tried 4 of the lowest paths, and a lower one may exist. Moves between sites and conformers are taken to be faster than the step. One calculator jumped between all these structures, which is the likely cause of any warning on its trajectory's energy.", "known_errors": ["Against 15 barriers of small molecules on Ru, Rh, Ir and NiAl, derived from measurements (three are those of functionals that match molecular beams, one of them RPBE), the mean absolute error was 0.41 eV (46% of the mean size) in rev-vdW-DF2, 0.50 (55%) in r²SCAN+rVV10, 0.35 (39%) in optB88-vdW and 0.16 (18%) in RPBE. On average rev-vdW-DF2 put the 7 from the gas 0.56 eV (77%) too low, the 5 splittings on the surface 0.29 eV (31%) too low and the 3 recombinations 0.28 eV (22%) too high. In rev-vdW-DF2, 29 differences between them of over 0.2 eV (0.87 on average) were 58% off, and 86% had the right sign. So rev-vdW-DF2 missed our pass mark (0.2 eV and 25%, with differences under 50% off and 85% right in sign). RPBE met it. Trends between faces are barely tested. No measured case had a halogen, a precursor or a large ligand, or was on Mo or a silicide.", "A random 162 steps were searched again on PET-MAD alone, about three times as hard and from another seed. In rev-vdW-DF2 its top was over 0.1 eV lower (about 14% of a typical barrier) in 24, and that much higher in 11. Only 10 of the lower ones were converged saddles that lead to the products, and those were at most 0.5 eV lower.", "As a test of the program alone, VASP made r²SCAN+rVV10 single points on the same structures for 1099 steps of smaller fragments without spin. Its barriers differed from our DFT code's by a mean 0.004 eV (0.6% of their mean size), and by at most 0.03."], "outcome": "The top is a saddle that was converged on DFT's forces, with a negative curvature along its mode. DFT relaxations from its two sides gave the structures before and after it. Those could stop at 0.05 eV/Å, so either may be a shelf and no true minimum.", "top_above_the_reactants_eV": {"rev-vdW-DF2": 2.37, "r²SCAN+rVV10": 2.31, "optB88-vdW": 2.38, "RPBE": 2.53, "range": "0.22 eV, 9% of their mean size (0.07 eV without RPBE)"}, "reaction_energy_eV": {"rev-vdW-DF2": 1.87, "r²SCAN+rVV10": 1.64, "optB88-vdW": 1.92, "RPBE": 2.1, "range": "0.46 eV, 24% of their mean size (0.28 eV without RPBE)", "signs": "agree"}, "rates": {"about": "By transition-state theory, at kT/h over the highest in free energy of the top and the two sides, with no tunnelling, diffusion or count of equivalent paths. Where two fragments meet, a constant is per site, and is to be multiplied by both coverages. The adsorbate's atoms vibrate harmonically on a rigid slab, with imaginary modes and those under 50 cm⁻¹ raised to that, which understates the entropy of what is loosely bound.", "°C": [200, 300, 400], "forward": {"rev-vdW-DF2_zero_point_change_to_the_top_eV": -0.07, "rev-vdW-DF2_prefactor_over_the_top_at_300_°C_per_s": "5.6e+12", "log10_rate_constant_per_s": {"rev-vdW-DF2": [-11.8, -7.5, -4.4], "r²SCAN+rVV10": [-11.2, -6.9, -4.0], "optB88-vdW": [-11.9, -7.5, -4.5], "RPBE": [-13.5, -8.9, -5.6], "range": [2.3, 2.0, 1.6], "range_without_RPBE": [0.7, 0.6, 0.5]}}, "backward": {"rev-vdW-DF2_zero_point_change_to_the_top_eV": 0.01, "rev-vdW-DF2_prefactor_over_the_top_at_300_°C_per_s": "1.5e+13", "log10_rate_constant_per_s": {"rev-vdW-DF2": [7.6, 8.6, 9.3], "r²SCAN+rVV10": [5.8, 7.1, 8.1], "optB88-vdW": [8.1, 9.0, 9.7], "RPBE": [8.4, 9.3, 9.9], "range": [2.6, 2.2, 1.8], "range_without_RPBE": [2.3, 1.9, 1.6]}}}, "in_rev-vdW-DF2": {"apart": {"CH3C*": "C to 3 Cu", "CH3*": "C to 3 Cu", "C*": "C to 3 Cu"}, "along_the_path": {"before": {"eV_against_the_top_on_the_structures_mesh": -2.27, "parting_C1–C2_Å": 1.49, "bonded": "C to 3 Cu"}, "top": {"eV_against_the_top_on_the_structures_mesh": 0.0, "parting_C1–C2_Å": 2.43, "bonded": "C to 3 Cu; C to 1 Cu"}, "after": {"eV_against_the_top_on_the_structures_mesh": -0.46, "parting_C1–C2_Å": 3.86, "bonded": "C to 4 Cu; C to 3 Cu"}}, "at_the_top": {"bonds_to_the_slab_Å": {"C1–Cu(s)": [1.83, 1.83, 1.86], "C2–Cu(s)": [2.06]}, "own_bonds_Å": {"C2–H3": 1.1, "C2–H4": 1.09, "C2–H5": 1.1}, "bader_charge_e": -0.66, "bader_charges_e": {"C1": -0.57, "C2": -0.18, "H3": 0.02, "H4": 0.04, "H5": 0.02}, "work_function_eV": {"clean": 5.02, "with_it": 4.87}, "d_band_centre_of_the_bonded_atoms_when_clean_eV": -2.44, "largest_move_of_a_slab_atom_Å": 0.33, "wavenumbers_cm-1": "125i 65 86 365 404 456 539 658 696 1088 1359 1392 2948 3061 3064", "structure_Å": "C1 0.00 0.00 0.99; C2 -1.75 -1.03 2.34; H3 -1.80 -2.11 2.51; H4 -0.96 -0.58 2.96; H5 -2.71 -0.53 2.51; Cu(s) 1.29 -0.89 0.04; Cu(s) -0.13 1.57 0.05; Cu(s) -1.48 -0.87 0.30"}}, "run_times": ["a search for a fragment's poses with the learned potential PET-MAD (69 atoms): 148 s on 16 vCPUs (AMD EPYC).", "a search for a step's saddles with the learned potential PET-MAD (69 atoms): 536 s on 16 vCPUs (Intel Xeon).", "rev-vdW-DF2 search for a saddle and its ends in our DFT code, with the learned potential PET-MAD choosing the steps, 2 runs (69 atoms): 957 to 1,208 s each on 16 vCPUs (Intel Xeon).", "rev-vdW-DF2 relaxation of a slab in our DFT code (64 atoms): 33 s on 16 vCPUs (AMD EPYC).", "rev-vdW-DF2 single point on a slab in our DFT code, with a search for lower electronic states, 3 runs (64 to 69 atoms): 61 to 339 s each on 16 vCPUs (AMD EPYC, Intel Xeon).", "r²SCAN+rVV10 single point on a slab in our DFT code, with a search for lower electronic states, 2 runs (64 to 69 atoms): 156 to 328 s each on 16 vCPUs (AMD EPYC, Intel Xeon).", "optB88-vdW single point on a slab in our DFT code, with a search for lower electronic states, 2 runs (64 to 69 atoms): 51 to 78 s each on 16 vCPUs (AMD EPYC).", "RPBE single point on a slab in our DFT code, with a search for lower electronic states, 2 runs (64 to 69 atoms): 42 to 98 s each on 16 vCPUs (AMD EPYC).", "searches for saddles and their ends with a learned potential, and not DFT (69 atoms): 12 s on one shared H100.", "rev-vdW-DF2 force constants of an adsorbate by finite differences in our DFT code (69 atoms): 334 s on 16 vCPUs (AMD EPYC)."]}